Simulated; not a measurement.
{"formula": "Ca3Zn4", "space_group": "Cmcm", "property": "relaxed structure and formation energy", "method": {"name": "r²SCAN", "program": "dft", "known_error": "On alloys and other crystals with few anions or none in our tests, it missed measured formation enthalpies by 0.05 eV per atom and volumes by 1.5% on average. Its competing phases and elements may have used any of our builds. Put on one zero, their energies agreed within 0.13 meV per atom in nine of ten, but about one magnetic run in fifty ended in another state."}, "notes": ["A learned potential took the relaxation's first steps, and DFT finished it. No distortion of lower symmetry was looked for, except any that an order of spins or orbitals brings, so the crystal may be unstable against one.", "The hull is built from a list of measured and predicted phases of these elements, in the same method. Most of those were relaxed by a learned potential and then loosely by DFT, which in a few left the potential's cell as it was.", "The states at the Fermi level are averaged over about 0.1 eV.", "A label such as Ca1 counts that element's sites, in the structure's order.", "The formation energy is relative to fcc Ca and hcp Zn."], "caution": "Some of these results are doubtful; see the notes after them.", "structure": {"cell": {"a": 4.443, "b": 10.786, "c": 13.729}, "sites": [["Ca", "4c", 0, 0.0218, 0.25], ["Ca", "8f", 0, 0.2686, 0.6052], ["Zn", "4a", 0, 0, 0], ["Zn", "4c", 0, 0.3251, 0.25], ["Zn", "8f", 0, 0.4427, 0.0848]], "relaxed_in": "r²SCAN", "before_relaxation": {"source": "a guess, made by putting other elements into another crystal's structure, and relaxing or resizing it with learned potentials", "space_group": "Cmcm", "cell": {"a": 4.4, "b": 10.833, "c": 13.702}, "sites": [["Ca", "4c", 0, 0.016, 0.25], ["Ca", "8f", 0, 0.2728, 0.6047], ["Zn", "4a", 0, 0, 0], ["Zn", "4c", 0, 0.315, 0.25], ["Zn", "8f", 0, 0.4393, 0.0854]]}}, "values": {"formation_energy_eV_per_atom": -0.275, "energy_above_hull_meV_per_atom": 5, "cohesive_energy_eV_per_atom": 2.01, "band_gap_eV": 0.0, "states_at_fermi_level_per_eV_per_atom": 0.57, "unenhanced_sommerfeld_coefficient_mJ_per_K2_per_mol_of_atoms": 1.34, "density_g_per_cm3": 3.85, "volume_Å3_per_atom": 23.5, "magnetic_order": "none", "dimensions_of_bonding": 3, "is_polar": false, "nearest_neighbours_Å": {"Zn–Zn": 2.58, "Ca–Zn": 3.07}, "neighbours": {"Ca1": "9 Zn at 3.07 to 3.44 Å and 6 Ca (2 at 3.71 and 4 at 3.74 Å)", "Ca2": "9 Zn (7 at 3.13 to 3.24 and 2 at 3.64 Å) and 6 Ca at 3.67 to 3.98 Å", "Zn1": "4 Zn at 2.58 Å and 8 Ca (2 at 3.24, 2 at 3.44 and 4 at 3.64 Å) [icosahedron]", "Zn2": "2 Zn at 2.60 Å (122° apart) and 7 Ca (2 at 3.07, 4 at 3.15 and 1 at 3.27 Å)", "Zn3": "4 Zn (2 at 2.58, 1 at 2.60 and 1 at 2.64 Å) and 6 Ca at 3.13 to 3.29 Å"}, "lowest_mixture_of_other_formulas": [{"formula": "CaZn", "space_group": "Pnma", "share_of_atoms": 0.571, "formation_energy_eV_per_atom": -0.252, "structure_is_by_analogy": true}, {"formula": "CaZn2", "space_group": "Imma", "share_of_atoms": 0.429, "formation_energy_eV_per_atom": -0.318, "structure_is_from": "the Materials Project"}], "energy_above_that_mixture_meV_per_atom": 5}, "notes_on_the_results": {"notes": ["Learned potentials relaxed some other structures of this formula and put them higher, and DFT didn't calculate them, so one may still be lower.", "No lower state came from starting with parallel or opposed spins."]}, "run_times": {"relaxation_and_ground_state": ["The learned potential PET-MAD, first guess at the structure, which DFT may not use (14 atoms): 18 s on 4 vCPUs (AMD EPYC).", "r²SCAN single point, 8 runs (14 atoms): from 12 s (96 k-points, light settings) to 45 s (96 k-points, spin-polarised, light settings) on 4 vCPUs (AMD EPYC), summing to 4.5 min.", "r²SCAN single point, 3 runs: from 10 s (14 atoms, 288 k-points) to 29 s (28 atoms, 48 k-points, spin-polarised, light settings) on 16 vCPUs (AMD EPYC), summing to 62 s.", "r²SCAN relaxation (14 atoms, 180 k-points, 5 steps): 17 s on 16 vCPUs (Intel Xeon).", "r²SCAN single point with band energies (14 atoms, 180 k-points, bands at 150 k-points): 22 s on 16 vCPUs (AMD EPYC).", "Together these used 46 vCPU-minutes."]}}